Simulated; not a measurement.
{"formula": "AsP", "space_group": "P-3m1", "property": "Bader charges", "method": {"name": "r²SCAN+rVV10, with Bader's analysis of the density", "program": "our DFT code", "known_error": "In our tests on over 100 crystals, our DFT code's and VASP's mean charges of an element differed by 0.01 e in the median, and by about 0.3 e at most, in perchlorates, where our DFT code's match a calculation with all the electrons."}, "notes": ["A Bader charge is not an oxidation state: in a salt it's usually smaller, and in an alloy it also counts how the atoms share the space.", "Our own script averages the atoms' charges, and gives any maximum of the density on a bond between two like atoms of a non-metal or metalloid to those atoms.", "Electrons between the atoms, as in an electride, count as an atom's unless the density has a maximum there."], "caution": "The crystal's structure or ground state is in some doubt; see the notes after the results.", "structure": {"cell": {"a": 3.436, "c": 9.209}, "sites": [["As", "2d", "1/3", "2/3", 0.1839], ["P", "2d", "1/3", "2/3", 0.675]], "relaxed_in": "r²SCAN+rVV10", "starting_structure": "a calculated one from the Alexandria database"}, "values": {"mean_charges_e": {"As": 0.16, "P": -0.16}, "mean_basin_volumes_Å3": {"As": 23.9, "P": 23.2}}, "ground_state": {"method": "r²SCAN+rVV10", "program": "our DFT code", "energy_above_hull_meV_per_atom": 70, "magnetic_order": "none"}, "notes_on_the_results": {"notes": ["The remaining notes are on the crystal's structure and ground state.", "The crystal's relaxation moved far from the starting structure.", "Another structure of this formula, one from the Materials Project in space group C2/m, lies 45 meV per atom below the crystal.", "The ground state's bands, in r²SCAN+rVV10, touch or overlap only slightly, and that functional can close a real gap."]}, "run_times": {"this_property": ["Our DFT code, r²SCAN+rVV10 single point with Bader charges (4 atoms, 2,888 k-points): 30 s on 4 vCPUs (Intel Xeon)."]}}